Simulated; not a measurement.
{"formula": "Hf0.875Sn0.125O2", "space_group": "P2_1/c", "property": "random alloy", "of": {"alloy": "Hf1-xSnxO2", "x": 0.125}, "method": {"name": "r²SCAN on a special quasirandom cell of 120 atoms, at 0 K and without the entropy of mixing; the gap is HSE06's without spin–orbit coupling, self-consistent on one k-point, plus what a dense mesh adds in the end members, and with degenerate band edges averaged", "program": "The DFT code, and icet 4.0 for the arrangement", "known_error": "In our tests on crystals other than halides to which it gave 4 to 6 eV, HSE06 missed 14 measured band gaps by 0.4 eV on average, nearly always too narrow, and 28 edges of absorption by as much, either way."}, "notes": ["In our tests two codes' mixing energies differed by up to 1.3 meV per atom, which here would be 0.04 eV in the interaction parameter.", "The distances are means over each shared site's 7 nearest atoms.", "The formation energy is relative to hcp Hf, grey Sn and O₂ molecules."], "caution": "Some of these results are doubtful; see the notes after them.", "values": {"band_gap_eV": 5.2, "band_gap_with_spin_orbit_eV": 5.2, "gap_type": null, "bowing_at_this_x_eV": null, "end_members_gaps_in_this_structure_eV": {"HfO2": 5.69}, "mixing_energy_meV_per_atom": 18.5, "interaction_parameter_eV_per_shared_site": 0.508, "formation_energy_eV_per_atom": -3.54, "density_g_per_cm3": 9.71, "volume_Å3_per_atom": 11.57, "volume_above_vegards_law_percent": -0.2, "mean_nearest_neighbour_distances_Å": {"Hf–O": 2.15, "Sn–O": 2.15}}, "structure": {"cell": {"a": 5.119, "b": 5.155, "c": 5.325, "beta": 98.9}, "sites": [[{"Hf": 0.875, "Sn": 0.125}, "4e", 0.2256, 0.039, 0.2923], ["O", "4e", 0.0523, 0.7439, 0.5283], ["O", "4e", 0.4312, 0.1744, 0.648]], "relaxed_in": "r²SCAN", "starting_structure": "one between the relaxed HfO2 and SnO2, both begun in the structure of HfO2, which is a measured one from the Crystallography Open Database"}, "ground_state": {"method": "r²SCAN", "program": "dft", "energy_above_hull_meV_per_atom": 19}, "notes_on_the_results": {"notes": ["The conduction bottom has only 31% of its weight at Γ, unlike an end member's, so the gap counts as neither direct nor indirect. It may be narrower in a larger cell.", "The bowing has no value, since the end members' structures differ too much. Taken as they stand, the gaps would give 5.48 eV.", "That figure is of the gap at Γ, which is 6.18 eV in HfO2 and 3.13 in SnO2.", "In the form that it relaxes to, SnO2 has a gap of 3.13 eV.", "SnO2 relaxes far from this structure, into space group Pbcn, and the mixing energy and Vegard's law are taken from that form.", "The structure is the supercell's average, in HfO2's symmetry, and the atoms lie up to 0.15 Å from its sites. A learned potential took the relaxation's first steps, and DFT finished it."]}, "run_times": {"this_property": ["r²SCAN single point, 4 runs (12 atoms): from 9 s (48 k-points) to 20 s (280 k-points) on 4 vCPUs, summing to 54 s.", "r²SCAN relaxation (12 atoms, 72 k-points, 6 steps): 15 s on 4 vCPUs (Intel Xeon).", "r²SCAN single point with band energies (12 atoms, 72 k-points, bands at 147 k-points): 8 s on 16 vCPUs (Intel Xeon).", "r²SCAN single point with band energies, 3 runs (12 atoms, 72 k-points): from 9 s (bands at 10 k-points) to 12 s (bands at 11 k-points) on 4 vCPUs (Intel Xeon), summing to 32 s.", "r²SCAN+SOC single point with band energies (12 atoms, 48 k-points, bands at 15 k-points): 9 s on 16 vCPUs (Intel Xeon).", "The learned potential PET-MAD, first guess at the structure, which DFT may not use (12 atoms): 17 s on 4 vCPUs (AMD EPYC).", "r²SCAN single point, 3 runs (12 atoms): from 9 s (80 k-points) to 13 s (72 k-points, spin-polarised) on 4 vCPUs (AMD EPYC), summing to 33 s.", "r²SCAN relaxation, 4 runs (12 atoms): from 8 s (48 k-points, 2 steps) to 19 s (72 k-points, 10 steps) on 4 vCPUs (AMD EPYC), summing to 53 s.", "r²SCAN relaxation, 2 runs: 10 s (12 atoms, 256 k-points, 2 steps) and 2.2 min (120 atoms, 2×2×2 k-mesh, 7 steps) on 16 vCPUs (AMD EPYC).", "r²SCAN single point with band energies, 2 runs: 8 s (12 atoms, 72 k-points, bands at 134 k-points) and 34 s (120 atoms, 1 k-point, bands at 4 k-points) on 16 vCPUs (AMD EPYC).", "r²SCAN single point with band energies, 3 runs (12 atoms): from 6 s (10 k-points, bands at 6 k-points) to 7 s (72 k-points, bands at 14 k-points) on 4 vCPUs (AMD EPYC), summing to 19 s.", "The learned potential PET-MAD, relaxations of the shaken end members, with the choice of their supercell (120 atoms): 57 s on 4 vCPUs (AMD EPYC).", "HSE06 single point with band energies, 4 runs (12 atoms, bands at 6 k-points): from 14 s (40 k-points) to 18 s (10 k-points) on 16 vCPUs (AMD EPYC), summing to 67 s.", "icet and the learned potential PET-MAD, search for a special quasirandom structure, and its relaxation to start DFT from (120 atoms): 2.0 min on 4 vCPUs (AMD EPYC).", "r²SCAN+SOC single point with band energies, 2 runs (12 atoms, 10 k-points, bands at 6 k-points): 12 to 16 s each on 4 vCPUs (AMD EPYC).", "HSE06 single point with unfolded bands (120 atoms, 1 k-point, bands at 4 k-points): 93 min on 16 vCPUs (AMD EPYC).", "Together these used 26 vCPU-hours.", "Of these, the runs added for a random alloy's supercell (methods run: r²SCAN, a learned potential, HSE06, r²SCAN+SOC) used 26 vCPU-hours.", "A calculation may also rest on runs that weren't added for it.", "Its runs, timed or not, include those on its pure end members."]}}